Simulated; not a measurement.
{"formula": "Cu2Au8Al3", "space_group": "Cmmm", "property": "relaxed structure and formation energy", "method": {"name": "r²SCAN", "program": "our DFT code", "known_error": "On alloys and other crystals with few anions or none in our tests, it missed measured formation enthalpies by 0.05 eV per atom and volumes by 1.5% on average. Its competing phases and elements may have used any of our builds. Put on one zero, their energies agreed within 0.13 meV per atom in nine of ten, but about one magnetic run in fifty ended in another state."}, "notes": ["A learned potential took the relaxation's first steps, and DFT finished it. No distortion of lower symmetry was looked for, except any that an order of spins or orbitals brings, so the crystal may be unstable against one.", "The values with spin–orbit coupling rest on a further run, with no atom moved. All the others leave it out. In our tests on six compounds, our DFT code and VASP differed by 0.01 eV per atom on average in the coupling's effect on the formation energy.", "The hull is built from a list of measured and predicted phases of these elements, in the same method. Most of those were relaxed by a learned potential and then loosely by DFT, which in a few left the potential's cell as it was.", "In our tests the cohesive energies of 22 transition metals missed by 0.4 eV per atom on average, and a compound carries its elements' errors in proportion.", "The states at the Fermi level are averaged over about 0.1 eV.", "A label such as Au1 counts that element's sites, in the structure's order.", "The formation energy is relative to fcc Cu, fcc Au and fcc Al.", "Our list of phases has no other structure of this formula, so none was compared."], "structure": {"cell": {"a": 7.878, "b": 12.757, "c": 4.429}, "sites": [["Cu", "4i", 0, 0.2298, 0], ["Au", "4j", 0, 0.1165, 0.5], ["Au", "4j", 0, 0.3416, 0.5], ["Au", "8p", 0.222, 0.3833, 0], ["Al", "2a", 0, 0, 0], ["Al", "4h", 0.2927, 0, 0.5]], "relaxed_in": "r²SCAN", "before_relaxation": {"source": "a calculated one from the Alexandria database", "space_group": "Cmmm", "cell": {"a": 7.928, "b": 13.166, "c": 4.427}, "sites": [["Cu", "4i", 0, 0.2325, 0], ["Au", "4j", 0, 0.1178, 0.5], ["Au", "4j", 0, 0.3428, 0.5], ["Au", "8p", 0.2252, 0.3843, 0], ["Al", "2a", 0, 0, 0], ["Al", "4h", 0.2945, 0, 0.5]]}}, "values": {"formation_energy_eV_per_atom": -0.178, "energy_above_hull_meV_per_atom": 69, "cohesive_energy_eV_per_atom": 3.71, "band_gap_eV": 0.0, "states_at_fermi_level_per_eV_per_atom": 0.3, "unenhanced_sommerfeld_coefficient_mJ_per_K2_per_mol_of_atoms": 0.71, "density_g_per_cm3": 13.31, "volume_Å3_per_atom": 17.12, "magnetic_order": "none", "formation_energy_with_spin_orbit_eV_per_atom": -0.191, "band_gap_with_spin_orbit_eV": 0.0, "states_at_fermi_level_with_spin_orbit_per_eV_per_atom": 0.31, "dimensions_of_bonding": 3, "is_polar": false, "nearest_neighbours_Å": {"Au–Al": 2.6, "Cu–Au": 2.62}, "neighbours": {"Cu": "8 Au (2 at 2.62, 4 at 2.63 and 2 at 2.64 Å) and 1 Al at 2.93 Å", "Au1": "2 Cu at 2.64 Å, 4 Al (2 at 2.67 and 2 at 2.74 Å) and 6 Au (1 at 2.87, 1 at 2.97 and 4 at 3.11 Å)", "Au2": "2 Al at 2.60 Å, 2 Cu at 2.63 Å and 5 Au at 2.87 Å", "Au3": "2 Cu at 2.62 and 2.63 Å, 3 Al (1 at 2.65 and 2 at 2.67 Å) and 5 Au (2 at 2.87, 1 at 2.98 and 2 at 3.11 Å)", "Al1": "8 Au (4 at 2.65 and 4 at 2.67 Å) and 2 Cu at 2.93 Å", "Al2": "8 Au (2 at 2.60, 4 at 2.67 and 2 at 2.74 Å) and 3 Al (2 at 3.20 and 1 at 3.27 Å)"}, "shortest_distances_of_other_pairs_Å": {"Cu–Cu": 3.97}, "lowest_mixture_of_other_formulas": [{"formula": "CuAu4Al2", "space_group": "R-3m", "share_of_atoms": 0.598, "formation_energy_eV_per_atom": -0.293, "structure_is_from": "Alexandria"}, {"formula": "Cu2Au6Al", "space_group": "Fmmm", "share_of_atoms": 0.308, "formation_energy_eV_per_atom": -0.151, "structure_is_by_analogy": true}, {"formula": "Au8Al3", "space_group": "R-3c", "share_of_atoms": 0.094, "formation_energy_eV_per_atom": -0.274, "structure_is_from": "the Materials Project"}], "energy_above_that_mixture_meV_per_atom": 69}, "notes_on_the_results": {"notes": ["No lower state came from starting with parallel spins."]}, "run_times": {"relaxation_and_ground_state": ["The learned potential PET-MAD, first guess at the structure, which DFT may not use (13 atoms): 13 s on 4 vCPUs (AMD EPYC).", "Our DFT code, r²SCAN single point, 4 runs (13 atoms): from 18 s (45 k-points, spin-polarised) to 29 s (144 k-points, spin-polarised, light settings) on 4 vCPUs (Intel Xeon), summing to 91 s.", "Our DFT code, r²SCAN single point (13 atoms, 384 k-points): 27 s on 16 vCPUs (Intel Xeon).", "Our DFT code, r²SCAN relaxation, 2 runs (13 atoms): 25 s (384 k-points, 7 steps) and 38 s (180 k-points, 9 steps) on 16 vCPUs (Intel Xeon).", "Our DFT code, r²SCAN single point with band energies (13 atoms, 180 k-points, bands at 168 k-points): 18 s on 16 vCPUs (Intel Xeon).", "Our DFT code, r²SCAN single point with density of states (13 atoms, 96 k-points, 768-point k-mesh for the density of states): 15 s on 16 vCPUs (Intel Xeon).", "Our DFT code, r²SCAN+SOC single point with density of states (13 atoms, 96 k-points, 768-point k-mesh for the density of states): 66 s on 16 vCPUs (Intel Xeon).", "Together these used 57 vCPU-minutes."]}}